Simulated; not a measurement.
{"formula": "AgSnO(PO4)", "space_group": "C2/c", "property": "point defect", "of": {"defect": "Cr on Sn's site"}, "method": {"name": "HSE06 supercell at one k-point, with the atoms held where r²SCAN left them after a search in PBEsol, and corrected for its size", "program": "VASP 6.6.1, with our DFT code for the band gap and the permittivities, and pydefect 0.10.1 for the correction", "known_error": "Twelve levels of V to Ni in five semiconductors, none an oxide or halide, lay 0.2 eV too near the valence band on average and up to 0.75."}, "notes": ["Charges from +2 to −2 were calculated, in a supercell of 80 atoms whose images lie 10.3 Å apart. There, at one mean-value k-point, away from Γ, VASP relaxed 31 defect structures with PBEsol, and then, with r²SCAN, the best at each charge that the defect held. A relaxation stops, often at its first step in the second functional, once it is predicted to gain under 4 meV more in the first or 8 meV in the second, and that gain is counted. One that runs out of steps may have up to 50 meV left. The size correction (after Kumagai and Oba) uses a static permittivity of 8.1 to 11.5 by axis.", "The remaining notes are on the crystal's structure and ground state.", "r²SCAN puts Cu's and Ag's filled d levels too high, so such a compound's gap is typically 0.8 to 1.5 eV too narrow, and can close."], "caution": "Some of these results are doubtful; see the notes after them.", "values": {"stable_charges": null, "transition_levels": null}, "structure": {"cell": {"a": 6.944, "b": 8.795, "c": 7.253, "beta": 116.1}, "sites": [["Ag", "4e", 0, 0.3363, 0.25], ["Sn", "4a", 0, 0, 0], ["P", "4e", 0, 0.6818, 0.25], ["O", "4e", 0, 0.0827, 0.25], ["O", "8f", 0.0905, 0.2173, 0.6317], ["O", "8f", 0.1779, 0.4233, 0.9006]], "relaxed_in": "r²SCAN", "starting_structure": "a calculated one from the Alexandria database"}, "ground_state": {"method": "r²SCAN", "program": "our DFT code", "energy_above_hull_meV_per_atom": 30, "magnetic_order": "none"}, "notes_on_the_results": {"notes": ["VASP then ran HSE06 on six of the defect's structures and on the perfect cell, with the atoms held. Those are the states that were stable in r²SCAN or might become so, with any other spin that lay lowest in PBEsol but that neither of the two could hold, and the hybrid hasn't tested any other charge. The valence-band top is the perfect cell's highest level, moved by r²SCAN's step from its k-point to the true top, and the gap of 3.2 eV is HSE06's by our DFT code. These values leave out spin–orbit coupling, which narrows the ground state's gap by 0.06 eV.", "Its levels in HSE06 aren't settled, since not every run finished soundly.", "Counting from the valence-band top, the study from r²SCAN's energies, in the same gap, has (0/−1) at 1.53 eV.", "These further numbers aren't settled. By HSE06's own states, at 0, −1 and −2, (0/−1) lies 0.97 eV above the valence-band top."]}, "run_times": {"this_property": ["Our DFT code, r²SCAN single point (16 atoms, 48 k-points): 16 s on 4 vCPUs (Intel Xeon).", "Our DFT code, HSE06 single point with band energies (16 atoms, 48 k-points, bands at 2 k-points): 29 s on 16 vCPUs (AMD EPYC).", "Our DFT code, r²SCAN single point with band energies (16 atoms, 100 k-points, bands at 4 k-points): 20 s on 4 vCPUs (Intel Xeon).", "Our DFT code, r²SCAN DFPT Γ-point phonons, permittivity and Born charges with their ground state (16 atoms, 84 k-points, further k-points of its own for the field's response): 1.9 min on 16 vCPUs (Intel Xeon).", "pydefect, finite-size charge corrections, 30 runs: 2 to 3 s each on 4 vCPUs, summing to 73 s.", "Its runs, timed or not, include those on the perfect crystal, and the semilocal search for the defect's structures."]}}